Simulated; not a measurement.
{"formula": "Ag2BeSnSe4", "space_group": "I-4", "property": "vacancy", "of": {"defect": "Ag vacancy", "site": ["Ag", "2a", 0, 0, 0], "charge": 0}, "method": {"name": "r²SCAN+rVV10 supercell, relaxed in a fixed cell", "program": "dft", "known_error": "In 25 pure metals the vacancy's energy was 0.3 eV from the measured one on average and up to 1.1 eV off, and five vacancies other than O's in compounds with a gap were 0.2 to 1.1 eV too low; no alloy or metallic compound was checked, and of magnetic compounds only two oxides, whose O vacancies were 0.3 and 0.9 eV too high."}, "notes": ["It is in a supercell of 64 atoms that repeats every 11.9 Å.", "In the compound the chemical potential of Ag is at most its element's, and wherever it is lower, the vacancy costs less by as much.", "This functional tends to spread holes that may really be localised, with a distortion and a deep level, and no starting structure was made to localise a single one.", "Only the neutral defect was calculated, though in a crystal with a gap a charged one may cost less.", "An element's sites are numbered in the order in which the structure lists them.", "The values leave out spin–orbit coupling.", "The remaining notes are on the crystal's structure and ground state.", "r²SCAN+rVV10 puts Cu's and Ag's filled d levels too high, so such a compound's gap is typically 0.6 to 1.1 eV too narrow, and can close."], "caution": "Some of these results are doubtful; see the notes after them.", "structure": {"cell": {"a": 5.965, "c": 10.844}, "sites": [["Ag", "2a", 0, 0, 0], ["Ag", "2c", 0, 0.5, 0.25], ["Be", "2b", 0, 0, 0.5], ["Sn", "2d", 0, 0.5, 0.75], ["Se", "8g", 0.2159, 0.227, 0.6127]], "relaxed_in": "r²SCAN+rVV10", "starting_structure": "a calculated one from the Alexandria database"}, "values": {"formation_energy_with_its_atom_put_in_its_element_eV": 0.71, "the_same_with_no_atom_moved_eV": 1.04, "element_as": "fcc Ag (space group Fm-3m)", "change_of_net_moment_muB": null}, "ground_state": {"method": "r²SCAN+rVV10", "program": "dft", "energy_above_hull_meV_per_atom": 15, "magnetic_order": "none"}, "notes_on_the_results": {"notes": ["Of the sites that DFT relaxed, the cheapest is Ag1.", "Relaxing moves the nearest atoms: 4 Se by 0.19 Å inwards.", "It has no moment in this cell, where both spins share an odd number of electrons equally, though a lone vacancy would have at least one unpaired. The crystal's gap in r²SCAN+rVV10 is 0.87 eV, and the vacancy leaves 1.0 holes in the valence band or near it. Electrons or holes crowd the band of so small a cell, and an estimate of that, 0.12 eV, has been taken off the energy. Even so, the vacancy's energy can lie 0.5 eV from a lone one's.", "A learned potential (PET-OMat) gave DFT its first guesses, and found no other low minimum by pushing the atoms around this vacancy. Also relaxed: Ag2, 0.01 eV higher (its largest move is Se's 0.23 Å)."]}, "run_times": {"this_property": ["The learned potential PET-OMat, relaxations of a supercell with a vacancy (63 atoms, 2 defect positions): 38 s on 16 vCPUs (AMD EPYC).", "r²SCAN+rVV10 relaxation in a fixed cell, 3 runs (2×2×2 k-mesh): from 30 s (63 atoms, 4 steps) to 37 s (64 atoms, 7 steps) on 16 vCPUs (AMD EPYC), summing to 1.7 min.", "r²SCAN+rVV10 single point, 8 runs (63 atoms): from 18 s (2×2×2 k-mesh) to 44 s (32 k-points) on 16 vCPUs (AMD EPYC), summing to 4.6 min.", "r²SCAN+rVV10 single point (8 atoms, 4×4×4 k-mesh): 8 s on 4 vCPUs (Intel Xeon).", "Together these used 1.9 vCPU-hours.", "Its runs, timed or not, include those on the perfect crystal, but not any shared ones behind its element's energy."]}}